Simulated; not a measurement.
{"formula": "C13H10BrN3O3", "space_group": "P-1", "property": "effective masses", "method": {"name": "r²SCAN+rVV10 without spin–orbit coupling or phonons, as the bare bands' conductivity masses, averaged over each edge's carriers at 300 K", "program": "The DFT code and BoltzTraP2 26.3.1", "known_error": "We have no test on crystals of molecules or on bands as narrow as its electrons', whose masses depend strongly on the functional, and whose real carriers often hop as small polarons."}, "notes": ["A carrier's mass is the harmonic mean over directions.", "The distance to the next band is the least at one k-point, among the states within 0.1 eV of the edge.", "Values are capped at 50 mₑ. A heavier mass is only rough, and the interpolation's noise can make it far too light.", "Coordinates of k are in the reciprocal axes of the conventional cell.", "The remaining notes are on the crystal's structure and ground state.", "In a crystal of molecules, the gap in r²SCAN+rVV10 was typically 35 to 45% narrower than by G₀W₀ in our tests."], "structure": {"cell": {"a": 5.935, "b": 7.117, "c": 15.697, "alpha": 78.83, "beta": 80.92, "gamma": 65.12}, "sites": [["C", "2i", 0.0089, 0.2796, 0.455], ["C", "2i", 0.0089, 0.2105, 0.8795], ["C", "2i", 0.0444, 0.789, 0.4514], ["C", "2i", 0.0895, 0.0648, 0.6928], ["C", "2i", 0.1197, 0.4739, 0.8106], ["C", "2i", 0.1458, 0.1158, 0.6049], ["C", "2i", 0.1569, 0.8937, 0.2746], ["C", "2i", 0.2204, 0.9543, 0.1808], ["C", "2i", 0.2391, 0.3049, 0.9523], ["C", "2i", 0.2429, 0.4556, 0.8819], ["C", "2i", 0.2897, 0.7541, 0.4195], ["C", "2i", 0.3142, 0.3233, 0.3472], ["C", "2i", 0.3453, 0.8077, 0.3314], ["H", "2i", 0.128, 1.0023, 0.0565], ["H", "2i", 0.1152, 0.5875, 0.7528], ["H", "2i", 0.1815, 0.4797, 0.3248], ["H", "2i", 0.2368, -0.0073, 0.7365], ["H", "2i", 0.3368, 0.0823, 0.5792], ["H", "2i", 0.318, 0.2145, 0.306], ["H", "2i", 0.3315, 0.2797, 1.0105], ["H", "2i", 0.436, 0.6817, 0.4637], ["H", "2i", 0.4985, 0.3207, 0.3473], ["H", "2i", 0.5361, 0.7777, 0.3061], ["O", "2i", 0.1442, 0.649, 0.5986], ["O", "2i", 0.246, 0.2575, 0.4366], ["O", "2i", 0.3587, 0.0475, 0.159], ["N", "2i", 0.0019, 0.3521, 0.8097], ["N", "2i", 0.1156, 0.917, 0.1172], ["N", "2i", 0.122, 0.1818, 0.9513], ["Br", "2i", 0.4087, 0.6314, 0.88]], "relaxed_in": "r²SCAN+rVV10", "starting_structure": "a measured one from the Crystallography Open Database"}, "values": {"electron_mass_mₑ": 6.3, "electron_masses_by_direction_mₑ": {"at 27° from b": 4.8, "at 36° from [1−11]": 6.1, "at 19° from [11−1]": 9.3}, "electron_density_of_states_mass_mₑ": 6.4, "effective_density_of_conduction_states_at_300_K_per_cm3": 4.1e+20, "conduction_bottom_at": "near k = (0.05, 0.13, 0.17)", "distance_to_the_next_conduction_band_eV": 0.08, "hole_mass_mₑ": 2.0, "hole_masses_by_direction_mₑ": {"at 13° from [110]": 0.86, "along [1−10]": 2.9, "normal to the ab plane": "over 50"}, "hole_density_of_states_mass_mₑ": 2.6, "effective_density_of_valence_states_at_300_K_per_cm3": 1.1e+20, "valence_top_at": "zone-boundary point k = (0, 0.5, 0.5)", "distance_to_the_next_valence_band_eV": 0.06}, "ground_state": {"method": "r²SCAN+rVV10", "program": "dft", "energy_above_hull_meV_per_atom": 274, "magnetic_order": "none"}, "notes_on_the_results": {"notes": ["Holes, whose edge lies at the zone-boundary point k = (0, 0.5, 0.5): 0.86 mₑ at 13° from [110], 2.91 along [1−10] and 450 normal to the ab plane, with a harmonic mean of 1.99. Their density-of-states mass, with all bands and valleys, is 2.61 mₑ. At the edge's own wavevector, the next band lies 0.08 eV lower. Among the states within 0.1 eV of the edge, that vertical distance falls to about 0.06 eV.", "The remaining notes are on the crystal's structure and ground state.", "Its volume ends 7% smaller than in the measured structure from which it began. The calculation leaves out thermal and zero-point expansion."]}, "run_times": {"this_property": ["r²SCAN+rVV10 single point with band energies, 6 runs (60 atoms, 24 k-points): from 10 s (bands at 1 k-point) to 1.7 min (bands at 320 k-points) on 16 vCPUs, summing to 6.0 min.", "BoltzTraP2, band interpolation and Boltzmann transport (60 atoms, 8 bands, 573 irreducible k-points): 6 s on 4 vCPUs (Intel Xeon).", "Together these used 97 vCPU-minutes."]}}